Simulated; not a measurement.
{"formula": "NaCaVCl6", "space_group": "P-31c", "property": "effective masses", "method": {"name": "r²SCAN+U+rVV10 without spin–orbit coupling or phonons, as the bare bands' conductivity masses, averaged over each edge's carriers at 300 K", "program": "The DFT code and BoltzTraP2 26.3.1"}, "notes": ["A carrier's mass is the harmonic mean over directions.", "The distance to the next band is the least at one k-point, among the states within 0.1 eV of the edge.", "A density-of-states mass is that of one band with both spins which would hold as many carriers.", "The moments are held in their order, which a real crystal may have lost at 300 K. Another order, even of nearly the same energy, can halve or double a heavy mass.", "These masses can depend strongly on the U, and with the same U two codes differed by a quarter in one of our tests. Real carriers in such a crystal may hop as small polarons, which are left out.", "The remaining notes are on the crystal's structure and ground state.", "In our tests on five chlorides and bromides, the gap in r²SCAN with a U was up to 1.5 eV too narrow.", "r²SCAN+U+rVV10 can choose the wrong magnetic order, or give one to a crystal that really has none."], "caution": "Some of these results are doubtful; see the notes after them.", "structure": {"cell": {"a": 6.613, "c": 11.656}, "sites": [["Na", "2b", 0, 0, 0], ["Ca", "2c", "1/3", "2/3", 0.25], ["V", "2d", "2/3", "1/3", 0.25], ["Cl", "12i", 0.0364, 0.3714, 0.631]], "relaxed_in": "r²SCAN+U+rVV10 (U = 1 eV on V)", "starting_structure": "a calculated one from the Alexandria database"}, "values": {"electron_mass_mₑ": 9.3, "electron_masses_by_direction_mₑ": {"in the ab plane": 10, "along c": 8.0}, "electron_density_of_states_mass_mₑ": 3.8, "effective_density_of_conduction_states_at_300_K_per_cm3": 1.9e+20, "conduction_bottom_at": "Γ", "distance_to_the_next_conduction_band_of_its_spin_eV": 0.0, "distance_to_the_conduction_bottom_of_the_other_spin_eV": 1.24, "hole_mass_mₑ": 8.9, "hole_masses_by_direction_mₑ": {"in the ab plane": 6.7, "along c": 26}, "hole_density_of_states_mass_mₑ": 8.8, "effective_density_of_valence_states_at_300_K_per_cm3": 6.6e+20, "valence_top_at": "M", "distance_to_the_next_valence_band_of_its_spin_eV": 0.0, "distance_to_the_valence_top_of_the_other_spin_eV": 0.79}, "ground_state": {"method": "r²SCAN+U+rVV10", "program": "dft", "energy_above_hull_meV_per_atom": 12, "magnetic_order": "ferromagnetic", "kind_of_order_is_decided_in_this_method": false}, "notes_on_the_results": {"notes": ["The gap of these bands, 1.53 eV, is well under HSE06's, 2.98, but HSE06 can overstate the gaps of such compounds, so either may be the nearer.", "The remaining notes are on the crystal's structure and ground state.", "The magnetic order is undecided, since the lowest states are too close to rank with confidence.", "The gap depends on the order: in r²SCAN+U+rVV10 and on the same k-points, another state, with opposed spins and no net moment, has a gap that is 0.12 eV wider."], "on_the_method": {"known_error": "We have no test on magnets or on bands as narrow as its electrons' and holes', whose masses depend strongly on the functional and the U, and whose real carriers often hop as small polarons."}}, "run_times": {"this_property": ["r²SCAN+U+rVV10 single point with band energies, 4 runs (18 atoms, 144 k-points, spin-polarised): from 32 s (bands at 24 k-points) to 64 s (bands at 320 k-points) on 16 vCPUs, summing to 3.0 min.", "BoltzTraP2, band interpolation and Boltzmann transport (18 atoms, 6 bands, 106 irreducible k-points): 3 s on 4 vCPUs (Intel Xeon).", "Together these used 49 vCPU-minutes."]}}